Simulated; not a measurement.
{"formula": "Cr6AlSn", "space_group": "R-3", "property": "relaxed structure and formation energy", "method": {"name": "r²SCAN", "program": "dft", "known_error": "On magnetic metals in our tests, it missed measured formation enthalpies by 0.08 eV per atom and volumes by 2% on average. Its competing phases and elements may have used any of our builds. Put on one zero, their energies agreed within 0.13 meV per atom in nine of ten, but about one magnetic run in fifty ended in another state."}, "notes": ["The values with spin–orbit coupling rest on a further run, with no atom moved and the spins started along c. All the others leave it out.", "The hull is built from a list of measured and predicted phases of these elements, in the same method. Most of those were relaxed by a learned potential and then loosely by DFT, which in a few left the potential's cell as it was.", "In our tests the cohesive energies of 22 transition metals missed by 0.4 eV per atom on average, and a compound carries its elements' errors in proportion.", "The states at the Fermi level are averaged over about 0.1 eV.", "Our list of phases has no other structure of this formula, so none was compared.", "r²SCAN puts the magnetic metals Cr, Fe and Co too low in energy beside many of their compounds, so one that has been made can seem unstable, most of all where that element is among its competing phases. In our tests, the formation energies of CoSb, Co₂P, Zr₂Co, HfCo₂, FeGe, FeSi and Cr₃Si lay about 0.1 to 0.2 eV per atom above measured ones, but those of Pt's alloys with Cr or Fe (CrPt₃, FePt, FePt₃ and Fe₃Pt) lay about as far below. r²SCAN puts grey tin, the reference for Sn, about 0.1 eV per atom too far below white tin, the metal (against the real difference in Mehl et al., arXiv:2010.07168). So a metal's formation energy can be about 0.1 eV too high for each Sn atom, as our fit to measured intermetallics also finds, with a wide scatter. That changes its energy above the hull only where elemental Sn is a competing phase.", "r²SCAN can give a metal moments that are too large, or that the real one lacks, and can choose the wrong order.", "r²SCAN's large moments on Cr made several metals' volumes over 5% too large in our tests."], "values": {"formation_energy_eV_per_atom": 0.092, "energy_above_hull_meV_per_atom": 163, "cohesive_energy_eV_per_atom": 3.38, "band_gap_eV": 0.0, "states_at_fermi_level_per_eV_per_atom": 0.53, "unenhanced_sommerfeld_coefficient_mJ_per_K2_per_mol_of_atoms": 1.24, "density_g_per_cm3": 6.07, "volume_Å3_per_atom": 15.66, "magnetic_order": "antiferromagnetic", "kind_of_order_is_decided_in_this_method": true, "net_moment_μB_per_formula_unit": 0.0, "formation_energy_with_spin_orbit_eV_per_atom": 0.092, "band_gap_with_spin_orbit_eV": 0.0, "states_at_fermi_level_with_spin_orbit_per_eV_per_atom": 0.53, "dimensions_of_bonding": 3, "is_polar": false, "nearest_neighbours_Å": {"Cr–Cr": 2.44, "Cr–Al": 2.7, "Cr–Sn": 2.77}, "neighbours": {"Cr": "8 Cr (2 at 2.44 to 2.60 and 6 at 2.95 to 3.03 Å), 2 Al at 2.70 and 2.87 Å and 2 Sn at 2.77 and 2.87 Å", "Al": "12 Cr (6 at 2.70 and 6 at 2.87 Å) [distorted icosahedron]", "Sn": "12 Cr (6 at 2.77 and 6 at 2.87 Å) [icosahedron]"}, "lowest_mixture_of_other_formulas": [{"formula": "Cr4Al", "space_group": "I4/m", "share_of_atoms": 0.625, "formation_energy_eV_per_atom": -0.113, "structure_is_from": "Alexandria"}, {"formula": "Cr", "share_of_atoms": 0.25}, {"formula": "Sn", "share_of_atoms": 0.125}], "energy_above_that_mixture_meV_per_atom": 163}, "structure": {"cell": {"a": 7.132, "c": 8.53}, "sites": [["Cr", "18f", 0.0077, 0.2725, 0.7503], ["Al", "3a", 0, 0, 0], ["Sn", "3b", 0, 0, 0.5]], "relaxed_in": "r²SCAN", "before_relaxation": {"source": "a guess, made by putting other elements into a structure that a learned potential had relaxed, and scaling its cell", "space_group": "Pm-3", "cell": {"a": 4.647}, "sites": [["Cr", "6f", 0.2589, 0, 0.5], ["Al", "1a", 0, 0, 0], ["Sn", "1b", 0.5, 0.5, 0.5]]}}, "notes_on_the_results": {"notes": ["DFT reaches this structure both by itself and after a learned potential has taken the relaxation's first steps. No distortion of lower symmetry was looked for, except any that an order of spins or orbitals brings, so the crystal may be unstable against one.", "The crystal's relaxation began in space group Pm-3 with 8 atoms in the primitive cell, and didn't keep that symmetry.", "The formation energy is relative to antiferromagnetic bcc Cr, fcc Al and grey Sn."]}, "run_times": {"relaxation_and_ground_state": ["The learned potential PET-OMat, first guess at the structure, which DFT may not use (8 atoms): 11 s on 4 vCPUs (AMD EPYC).", "r²SCAN single point, 19 runs (8 atoms): from 7 s (5×5×5 k-mesh, spin-polarised) to 38 s (432 k-points, spin-polarised, light settings) on 4 vCPUs, summing to 5.3 min.", "r²SCAN single point, 18 runs (spin-polarised): from 8 s (8 atoms, 432 k-points, light settings) to 21 s (16 atoms, 350 k-points) on 16 vCPUs, summing to 4.1 min.", "r²SCAN relaxation, 2 runs (8 atoms): 18 s (432 k-points, 6 steps) and 18 s (128 k-points, 9 steps) on 4 vCPUs (Intel Xeon).", "r²SCAN relaxation, 11 runs (spin-polarised): from 10 s (8 atoms, 432 k-points, 5 steps) to 60 s (16 atoms, 6×6×6 k-mesh, 11 steps) on 16 vCPUs, summing to 4.8 min.", "r²SCAN single point with band energies (8 atoms, 686 k-points, bands at 342 k-points, spin-polarised): 20 s on 16 vCPUs (AMD EPYC).", "r²SCAN single point with density of states (8 atoms, 128 k-points, 1,024-point k-mesh for the density of states, spin-polarised): 31 s on 16 vCPUs (Intel Xeon).", "r²SCAN+SOC single point with density of states (8 atoms, 128 k-points, 1,024-point k-mesh for the density of states): 54 s on 16 vCPUs (AMD EPYC).", "Together these used 3.2 vCPU-hours."]}}